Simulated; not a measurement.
{"formula": "HfAu6Zn", "space_group": "C2/m", "property": "plasma frequency and Fermi velocity", "method": {"name": "r²SCAN", "program": "The DFT code and BoltzTraP2 26.3.1", "known_error": "In our tests on 28 metals, its plasma frequencies missed the measured ones by 13% in the median and were mostly too high, most of all in the magnets Fe and FeSn, at 1.7 and 2.6 times the measured."}, "notes": ["BoltzTraP2 interpolated the bands from 1101 irreducible k-points. The sums over the Fermi surface are at 300 K, without spin–orbit coupling. The plasma frequency is Drude's, unscreened. All electrons are taken to have one mean free path λ, which isn't calculated. Correlations that make electrons heavier are left out."], "values": {"plasma_frequency_eV": 4.33, "rms_fermi_velocity_1e5_m_per_s": 6.46, "resistivity_times_mean_free_path_1e-16_ohm_m2": 18.2, "lowest_plasma_frequency_eV": 3.38, "highest_plasma_frequency_eV": 5.04, "resistivity_times_mean_free_path_along_best_axis_1e-16_ohm_m2": 13.6, "resistivity_times_mean_free_path_along_worst_axis_1e-16_ohm_m2": 27.0}, "structure": {"cell": {"a": 9.203, "b": 4.173, "c": 7.971, "beta": 114.95}, "sites": [["Hf", "2a", 0, 0, 0], ["Au", "4i", 0.2351, 0, 0.3732], ["Au", "4i", 0.2543, 0, 0.874], ["Au", "4i", 0.4936, 0, 0.2574], ["Zn", "2c", 0, 0, 0.5]], "relaxed_in": "r²SCAN", "starting_structure": "a calculated one from the Alexandria database"}, "ground_state": {"method": "r²SCAN", "program": "dft", "energy_above_hull_meV_per_atom": 40, "magnetic_order": "none"}, "notes_on_the_results": {"notes": ["The plasma frequency is 5.04 eV along b, 4.42 at 14° from a and 3.38 at 14° from the normal to the ab plane, with a root mean square of 4.33. On their own k-mesh, these sums have 0.30 states per eV and atom at the Fermi level.", "The resistivity times λ is 13.6 × 10⁻¹⁶ Ω m² along b, 18.5 at 14° from a and 27.0 at 14° from the normal to the ab plane, with a harmonic mean of 18.2."]}, "run_times": {"this_property": ["r²SCAN single point with band energies, 5 runs (8 atoms, 375 k-points): from 12 s (bands at 182 k-points) to 23 s (bands at 1,101 k-points) on 16 vCPUs (AMD EPYC), summing to 84 s.", "BoltzTraP2, band interpolation and Boltzmann transport, 3 runs (8 atoms, 5 bands): from 7 s (404 irreducible k-points) to 9 s (1,101 irreducible k-points) on 4 vCPUs (Intel Xeon), summing to 24 s.", "Together these used 24 vCPU-minutes."]}}